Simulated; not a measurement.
{"formula": "Ce3Ni2Sn7", "space_group": "Cmmm", "property": "surface energy and work function", "of": {"face": "(0 0 1)", "terminations": ["Ce2Sn3, with CeNi2Sn4 at 2.29 Å beneath it as cut", "CeNi2Sn4, with Ce2Sn3 at 2.29 Å beneath it as cut"]}, "method": {"name": "r²SCAN on a slab", "program": "dft", "known_error": "In our r²SCAN tests on four faces of Fe and Ni, work functions were 0.25 to 1.0 eV too low, and Fe's mean surface energy matched measurement; other magnets' are untested."}, "notes": ["The slab was started in the crystal's magnetic order, and no other was tried at the face.", "Its f electrons can settle in other orbitals than the crystal's, which isn't checked directly. In our tests that moved a metal's surface energy by about 0.1 J/m², and made an oxide's far too high.", "The surface stress is rough: in our test on one face of a metal, it went from 0.8 to 1.9 N/m with the mesh and the thickness.", "The moments are sizes, for each element's outermost atoms, however deep those lie. Each is within a sphere whose radius is about 0.4 of its atom's shortest bond, so a change in that bond at the face changes the value by that alone.", "The cut breaks 19.0 Ce–Sn (3.25 to 3.52 Å), 9.5 Sn–Sn (3.25 to 3.36 Å), 6.3 Ce–Ni (3.60 to 3.61 Å) and 3.2 Ni–Sn (2.53 Å) bonds per nm², for the two new faces together.", "The slab's two sides differ, so its energy and stress are their means, and any pair of numbers is in the order of the terminations.", "The slab is bare and stoichiometric. A learned potential (PET-OMat) chose its cut and starting positions, from which r²SCAN relaxed it, with its middle held. A reconstruction may have been missed, and no other thickness was tried.", "The values leave out spin–orbit coupling.", "The remaining notes are on the crystal's structure and ground state.", "r²SCAN leaves the 4f electron of trivalent Ce at the Fermi level, which can make an insulator a metal. A partly filled 4f shell has several states in r²SCAN, and a calculation can end in one that is up to 0.1 eV per atom above the lowest.", "r²SCAN can give a metal moments that are too large, or that the real one lacks, and can choose the wrong order."], "caution": "Some of these results are doubtful; see the notes after them.", "values": {"mean_surface_energy_J_per_m2": 0.99, "work_function_eV": [3.55, 4.21], "mean_tensile_surface_stress_averaged_over_directions_N_per_m": 1.4, "outer_atoms_move_out_from_slab_middle_A": [{"Ce": -0.2, "Sn": {"least": 0.1, "greatest": 0.2}}, {"Ce": -0.02, "Ni": -0.23, "Sn": {"least": 0.07, "greatest": 0.2}}], "moment_within_spheres_of_topmost_atoms_μB": [{"Ce": 1.12}, {"Ce": 1.03}], "their_moment_within_spheres_in_the_crystal_μB": [{"Ce": 1.04}, {"Ce": 0.86}]}, "structure": {"cell": {"a": 4.601, "b": 27.496, "c": 4.581}, "sites": [["Ce", "2a", 0, 0, 0], ["Ce", "4j", 0, 0.3153, 0.5], ["Ni", "4i", 0, 0.1279, 0], ["Sn", "2c", 0.5, 0, 0.5], ["Sn", "4i", 0, 0.2184, 0], ["Sn", "4i", 0, 0.4105, 0], ["Sn", "4j", 0, 0.089, 0.5]], "relaxed_in": "r²SCAN", "starting_structure": "a measured one from the Crystallography Open Database", "slab": {"atoms": 36, "thickness_A": 13.7, "surface_cell": {"a": 4.6, "b": 13.94, "gamma": 99.5}}}, "ground_state": {"method": "r²SCAN", "program": "dft", "energy_above_hull_meV_per_atom": 0, "magnetic_order": "ferrimagnetic", "kind_of_order_is_decided_in_this_method": false}, "notes_on_the_results": {"notes": ["Those differ slightly, which adds to the error of any difference between the runs, and can by itself fail a check.", "The remaining notes are on the crystal's structure and ground state.", "The magnetic order is undecided, since the lowest states are too close to rank with confidence.", "A further run with spin–orbit coupling ended with markedly other moments than the ground state's, which may or may not be the coupling's doing."]}, "run_times": {"this_property": ["The learned potential PET-OMat, first guess at the structure, which DFT may not use (12 atoms): 8 s on 4 vCPUs (Intel Xeon).", "The learned potential PET-OMat, screening and relaxations of candidate slabs, 3 runs (at most 96 atoms): from 27 s (1 face) to 6.4 min (15 faces) on 16 vCPUs, summing to 7.3 min.", "r²SCAN relaxation in a fixed cell, with its SCF unconverged, 3 runs (spin-polarised, cell with vacuum): from 5.4 min (12 atoms, 64 k-points) to 4.6 h (48 atoms, 18 k-points) on 16 vCPUs, summing to 6.4 h.", "r²SCAN relaxation in a fixed cell, out of memory (48 atoms, 18 k-points, spin-polarised, cell with vacuum): 3 s on 32 vCPUs (Intel Xeon).", "r²SCAN relaxation in a fixed cell (12 atoms, 64 k-points, spin-polarised, cell with vacuum, 3 steps): 19 min on 16 vCPUs (AMD EPYC).", "r²SCAN single point, 3 runs (12 atoms, spin-polarised): from 9.9 min (720 k-points) to 23 min (144 k-points, cell with vacuum) on 16 vCPUs (AMD EPYC), summing to 43 min.", "r²SCAN relaxation in a fixed cell (36 atoms, 24 k-points, spin-polarised, cell with vacuum, 7 steps): 12 min on 16 vCPUs (AMD EPYC).", "r²SCAN single point (36 atoms, 48 k-points, spin-polarised, cell with vacuum): 13 min on 16 vCPUs (AMD EPYC).", "Together these used 128 vCPU-hours.", "These runs were for 3 cuts of its faces together."]}}